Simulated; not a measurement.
{"step": "H in the O vacancy + H on a nearby anion → the vacancy + H₂, in a cell of charge +2", "site": "a vacancy of O", "place": "2.7 Å into the amorphous HfO₂ from interface 1, the upper (001) face of Si under HfO₂", "stack": "HfO₂ on Si(001)", "series": ["the reactions of one O vacancy (at O226, a vacancy of O) in a stack of HfO₂ on Si(001), by the reagent", "the step H in the O vacancy + H on a nearby anion → the vacancy + H₂, in a cell of charge +2, at the O vacancy of amorphous HfO₂ in a stack of HfO₂ on Si(001), by its depth at interface 1, the upper (001) face of Si under HfO₂"], "model": "The clean cell has 237 atoms and is 10.9 × 10.9 Å in the plane. It repeats 17 Å of Si and 14 Å of amorphous HfO₂, with no vacuum. The cell is a periodic stack of 17 Å of Si(001), at its own r²SCAN lattice in the plane, and 14 Å of amorphous HfO₂, of about 10.0 g/cm³. The channel's two faces have 24 Si–O and 4 Si–H bonds, and 2 Si–Si between their own atoms. The film has just enough oxygen to close every shell. The learned potentials NEP89 and PET-MAD melted the film and cooled it over about 160 ps, with restraints that kept the faces' chosen bonds, the layers and a small dipole, and kept it from crystallising. It was chosen from several such quenches for a clean gap and a weak field in the channel, in r²SCAN. r²SCAN made and undid 24 defects in it, to let it settle, and relaxed its atoms and its period. A real interface has many local structures, and this is only one model.", "method": "Plane-wave PAW DFT in our DFT code, with waves that fade out about a cutoff of 510 eV and end at 561, the one k-point (¼, ¼, ¼) and 0.01 eV of Gaussian smearing. A model of springs sketched routes for this step, with its possible partners and the sides from which they meet. A learned potential followed those, and proposed 4 routes. The meta-GGA r²SCAN took a single point at each one's top, and relaxed the ends of the lowest 1, with all atoms free in a fixed lattice. It ran a climbing-image nudged elastic band of five inner images on 1 of them. The screened hybrid HSE06 then relaxed that route's ends and band again. The values in the double range-separated hybrid HISS are single points on HSE06's structures. A charge's periodic images are removed by this study's own solution of Komsa and Pasquarello's model for layered dielectrics. A band edge is the bulk's in the same functional, lined up by the potential in its layer. Every functional's start, top and end were solved with a search for lower electronic states. This is one step at one site of one model, and another mechanism can be lower. The energies have no vibrations, tunnelling or temperature.", "known_errors": "Against 10 measured activation energies of H₂'s reaction with dangling bonds and of the H's loss, with zero-point terms, HSE06 was 0.35 eV off on average (16% of their size). That missed our marks, but beat predicting no change between like cases. The others' mean misses were: HISS 0.36 eV (17%), r²SCAN 0.39 eV (18%). At the Si and Ge of a channel, its barriers counted from H₂ in the gas were on average 0.33 eV too low (21%), and its energies to free an H atom 0.48 eV too high (18%). Some of the measured barriers count from H₂ dissolved in the oxide, which could move that first error by 0.1 eV (6%) either way. Those are all in Si, SiGe, SiC or SiO₂, and no other material's, passivant's or step's energy was checked. In 162 cases drawn at random, a wider search from another seed found a top over 0.1 eV lower in r²SCAN for 11, by up to 1.05 eV (65% of its barrier). In 124 cases, VASP's r²SCAN barrier on the same structures differed by 0.01 eV on average (0.9%).", "notes": ["In HSE06 O177 has left its own site at the end, and lies 0.2 Å from the vacancy's. So the vacancy has moved, and the energies that use the end include that move.", "The two paths differ in whether Hf224–H238 and O128–Hf217 change, so some of the functionals' spread may come from that."], "conventions": "The reaction energy is the end's less the start's. Each is this route's own local minimum, with the reactants or the products side by side, and their lowest form can lie well under it. Atoms keep their numbers in the clean stack, but for added ones and the site's own H, which follow those, and z runs across the layers. Each near atom is given in one periodic image, so a bond may cross the cell's edge. An IAO charge is an atom's charge in our DFT code's intrinsic atomic orbitals. This thin cell's gap is wider than the bulk's, so it can hold a carrier on atoms that it would leave in a thick layer.", "bonds_in_HSE06": {"broken": ["Hf136–O214", "Hf138–H238", "Hf163–O177", "Hf166–H238", "O177–H239", "Hf182–O214", "Hf224–H238"], "formed": ["Hf166–O177", "O177–Hf224", "H238–H239"]}, "barrier_eV": {"HSE06": 0.99, "HISS": 1.08, "r²SCAN": 0.92}, "reverse_barrier_eV": {"HSE06": 1.62, "HISS": 1.71, "r²SCAN": 1.63}, "reaction_energy_eV": {"HSE06": -0.62, "HISS": -0.63, "r²SCAN": -0.71}, "agreement_of_the_functionals": {"spread_of_the_barrier": "0.16 eV, or 16% of HSE06's barrier", "all_give_the_reaction_energy_one_sign": true}, "paths": {"HSE06": {"distance_along_it_angstrom": [0.0, 1.97, 3.34, 5.16, 6.68, 8.23, 9.76], "uncorrected_energy_eV": [0.0, 0.52, 0.5, 1.03, 0.7, 0.1, -0.52], "lengths_angstrom": {"Hf136–O214": [2.3, 2.35, 2.39, 2.38, 2.38, 2.78, 3.68], "Hf138–H238": [2.36, 2.56, 3.16, 3.14, 3.69, 4.33, 4.59], "Hf163–O177": [2.27, 3.37, 3.93, 4.07, 4.57, 4.79, 4.74], "Hf166–O177": [2.97, 2.2, 2.2, 2.05, 2.05, 2.11, 2.11], "Hf166–H238": [2.18, 3.41, 4.11, 3.57, 4.32, 4.97, 5.32], "O177–Hf224": [4.77, 3.93, 3.46, 3.3, 2.55, 2.16, 2.1], "O177–H239": [0.96, 0.98, 0.97, 1.29, 1.97, 2.77, 3.34], "Hf182–O214": [2.2, 2.34, 2.39, 2.43, 2.74, 3.55, 4.35], "Hf224–H238": [2.22, 1.95, 1.93, 1.98, 2.18, 2.39, 2.54], "H238–H239": [2.68, 2.73, 2.67, 0.93, 0.76, 0.75, 0.75]}}, "r²SCAN": {"distance_along_it_angstrom": [0.0, 1.82, 3.36, 5.05, 6.81, 8.76, 9.7], "uncorrected_energy_eV": [0.0, 0.56, 0.58, 0.95, 0.54, -0.36, -0.61], "lengths_angstrom": {"O128–Hf217": [3.05, 3.09, 3.1, 3.04, 3.03, 2.91, 2.73], "Hf136–O214": [2.3, 2.35, 2.39, 2.39, 2.38, 3.3, 3.7], "Hf138–H238": [2.35, 2.53, 3.16, 3.15, 3.81, 4.34, 4.54], "Hf163–O177": [2.28, 3.31, 3.96, 4.09, 4.65, 4.8, 4.75], "Hf166–O177": [2.91, 2.21, 2.2, 2.06, 2.07, 2.11, 2.11], "Hf166–H238": [2.17, 3.3, 4.08, 3.57, 4.43, 5.07, 5.26], "O177–Hf224": [4.75, 3.99, 3.45, 3.31, 2.45, 2.12, 2.1], "O177–H239": [0.97, 0.98, 0.97, 1.26, 2.08, 2.96, 3.26], "Hf182–O214": [2.2, 2.32, 2.38, 2.42, 2.74, 4.01, 4.38], "Hf224–H238": [2.22, 1.94, 1.93, 1.96, 2.19, 2.37, 2.48], "H238–H239": [2.69, 2.7, 2.54, 0.94, 0.75, 0.75, 0.75]}}}, "hydrogen's_vibrations_in_r²SCAN": {"moving_atoms_with_all_others_held": ["H238", "H239"], "harmonic_modes_per_cm": {"start": [564, 763, 804, 1027, 1082, 3578], "top": ["339i", 700, 1101, 1277, 1578, 1886], "end": [307, 392, 434, 580, 694, 4195]}, "zero_point_energy_to_add_eV": {"barrier": {"H": -0.079, "D": -0.056}, "reverse_barrier": {"H": -0.004, "D": -0.003}, "reaction_energy": {"H": -0.075, "D": -0.053}}}, "rates": {"about": "Estimates as (kT/h) exp(−barrier/kT), with any zero-point term above, and with no entropy or tunnelling. They are for atoms that already lie as at that end, so the supply of a reactant isn't in them. A barrier under 0.15 eV has none, nor has a path with no top between its ends, or an end that is held or that lies over a dip. The isotope ratio is from the harmonic partition functions of the modes above. An error of 0.1 eV is a factor of 18 at 125 °C, and of 6 at 400 °C.", "forward at 125 °C": {"log10_per_second": {"HSE06": 1.4, "HISS": 0.2, "r²SCAN": 2.3}, "spread_in_decades": 2.1, "rate_over_that_with_D_for_every_moving_H": 2.4}, "forward at 400 °C": {"log10_per_second": {"HSE06": 6.3, "HISS": 5.7, "r²SCAN": 6.9}, "spread_in_decades": 1.2, "rate_over_that_with_D_for_every_moving_H": 2.0}, "reverse at 125 °C": {"log10_per_second": {"HSE06": -7.5, "HISS": -8.7, "r²SCAN": -7.7}, "spread_in_decades": 1.2, "rate_over_that_with_D_for_every_moving_H": 1.9}, "reverse at 400 °C": {"log10_per_second": {"HSE06": 1.0, "HISS": 0.4, "r²SCAN": 1.0}, "spread_in_decades": 0.6, "rate_over_that_with_D_for_every_moving_H": 1.9}}, "electrons_in_HSE06": {"gap of Si, eV": 1.13, "start": {"iao_charges": {"H238": -0.36, "H239": 0.38, "Hf224": 1.49, "Hf166": 1.51, "Hf138": 1.52, "O177": -0.78}}, "top": {"iao_charges": {"H238": -0.2, "H239": 0.22, "Hf224": 1.47, "Hf166": 1.56, "Hf138": 1.56, "O177": -0.8}}, "end": {"iao_charges": {"H238": 0.03, "H239": 0.0, "Hf224": 1.53, "Hf166": 1.59, "Hf138": 1.54, "O177": -0.81}}}, "ends_in_HSE06": {"start": [{"atom": "H238", "bonds_angstrom": {"Hf166": 2.179, "Hf224": 2.223, "Hf138": 2.356}, "bond_angles_degrees": [102.3, 115.1, 140.0]}, {"atom": "H239", "bonds_angstrom": {"O177": 0.964}}, {"atom": "Hf224", "bonds_angstrom": {"O164": 2.015, "O192": 2.021, "O132": 2.039, "O150": 2.046, "O112": 2.146, "H238": 2.223}}, {"atom": "Hf166", "bonds_angstrom": {"O139": 2.037, "O219": 2.044, "O178": 2.06, "O132": 2.071, "O229": 2.124, "H238": 2.179}}, {"atom": "Hf138", "bonds_angstrom": {"O144": 1.973, "O200": 2.025, "O177": 2.141, "O214": 2.172, "O189": 2.221, "H238": 2.356, "O109": 2.434}}, {"atom": "O177", "bonds_angstrom": {"H239": 0.964, "Hf138": 2.141, "Hf163": 2.268}, "bond_angles_degrees": [106.4, 121.1, 125.2]}], "end": [{"atom": "H238", "bonds_angstrom": {"H239": 0.753}}, {"atom": "H239", "bonds_angstrom": {"H238": 0.753}}, {"atom": "Hf224", "bonds_angstrom": {"O164": 2.042, "O132": 2.057, "O150": 2.083, "O177": 2.096, "O192": 2.096, "O112": 2.209}}, {"atom": "Hf166", "bonds_angstrom": {"O139": 2.037, "O219": 2.061, "O132": 2.094, "O177": 2.106, "O229": 2.147, "O178": 2.158}}, {"atom": "Hf138", "bonds_angstrom": {"O214": 1.928, "O144": 1.999, "O177": 2.131, "O200": 2.25, "O189": 2.26, "O109": 2.327, "O105": 2.575}}, {"atom": "O177", "bonds_angstrom": {"Hf224": 2.096, "Hf166": 2.106, "Hf138": 2.131}, "bond_angles_degrees": [102.6, 118.3, 137.7]}]}, "near_atoms_in_HSE06_angstrom": {"start": {"H239": [2.02, 1.68, -0.19], "H238": [0.25, -0.02, 0.9], "O177": [1.66, 2.15, 0.57], "Hf224": [-0.63, -2.03, 0.55], "O109": [-1.72, 1.36, -0.74], "Hf138": [-0.41, 2.23, 1.12], "O112": [0.74, -1.87, -1.09], "O132": [1.14, -2.28, 1.53], "Hf166": [2.18, -0.51, 1.79], "O189": [-2.07, 0.98, 1.89], "Si101": [1.29, -0.92, -2.36], "O107": [2.34, 0.24, -1.78], "O164": [-2.58, -1.56, 0.39], "O150": [-1.31, -1.77, 2.47], "O105": [-0.22, 3.13, -1.58], "Si90": [-0.29, 0.37, -3.57], "O229": [0.98, -0.62, 3.54], "O200": [-0.11, 1.84, 3.08], "Hf148": [-1.05, -0.14, 3.66], "O139": [3.87, -0.08, 0.74], "O192": [-0.39, -4.03, 0.44], "O214": [0.55, 4.02, 1.88], "O219": [3.04, 0.89, 3.01], "H111": [-2.09, -3.74, -1.11], "O173": [3.43, -2.77, 0.34], "Si102": [3.44, 1.36, -2.42], "O144": [-1.81, 3.59, 1.39], "H113": [4.13, 1.89, -1.22], "O108": [-4.51, -0.5, -1.15], "O178": [3.28, -1.93, 2.8], "O114": [1.5, 4.86, -0.62], "O199": [4.22, 2.82, 1.43], "Hf163": [2.59, 4.08, 1.31], "Si100": [-2.27, -4.21, -2.51], "Si91": [-3.13, -2.42, -3.75], "Hf136": [0.78, 3.53, 4.11], "Hf182": [-0.98, -5.3, 2.04]}, "top, those over 0.1 Å from the start": {"H239": [0.0, 0.0, 0.0], "H238": [-0.66, -0.44, -0.48], "O177": [0.8, 0.72, 0.7], "Hf224": [-0.76, -2.17, 0.47], "O109": [-1.88, 1.55, -0.73], "Hf138": [-0.5, 2.27, 1.11], "O112": [0.8, -2.13, -1.21], "O132": [1.04, -2.16, 1.4], "Hf166": [2.16, -0.44, 1.72], "Si101": [1.33, -1.07, -2.41], "O107": [2.43, 0.04, -1.84], "O164": [-2.71, -1.62, 0.39], "O105": [-0.14, 3.09, -1.5], "O200": [-0.28, 1.94, 3.14], "O192": [-0.37, -4.16, 0.4], "O214": [0.64, 3.88, 1.75], "Si102": [3.44, 1.25, -2.39], "O144": [-1.88, 3.68, 1.44], "H113": [4.13, 1.78, -1.18], "O114": [1.64, 4.79, -0.6], "O199": [4.14, 2.88, 1.34], "Hf163": [2.66, 4.29, 1.35]}, "end, those over 0.1 Å from the start": {"H239": [-1.3, -1.09, -1.83], "H238": [-1.89, -1.47, -1.56], "O177": [0.28, 0.06, 0.88], "Hf224": [-0.59, -1.82, 0.59], "O109": [-1.81, 1.38, -0.79], "Hf138": [-0.34, 2.1, 0.86], "O112": [0.84, -1.94, -1.09], "Hf166": [2.13, -0.41, 1.75], "O189": [-2.13, 1.15, 1.86], "O107": [2.42, 0.16, -1.8], "O164": [-2.61, -1.49, 0.5], "O229": [1.03, -0.54, 3.59], "O200": [-0.18, 1.99, 3.1], "Hf148": [-0.97, -0.08, 3.65], "O192": [-0.43, -3.91, 0.49], "O214": [1.53, 2.57, 0.85], "O144": [-1.2, 3.83, 1.39], "O114": [1.41, 4.92, -0.58], "O199": [4.28, 2.92, 1.57], "Hf163": [2.69, 4.13, 1.27], "Hf136": [0.78, 3.43, 4.34], "Hf182": [-1.1, -5.08, 2.05]}}, "run_times": ["r²SCAN relaxation in our DFT code (237 atoms): 120 s on 16 vCPUs (AMD EPYC).", "r²SCAN single point with a search for lower states in our DFT code, 4 runs (237 to 238 atoms): 243 to 495 s each on 16 vCPUs (AMD EPYC, Intel Xeon).", "sketches of the reaction's routes from a model of springs: 4 s on 2 vCPUs (Intel Xeon).", "searches for saddles and their ends with a learned potential, and not DFT (238 atoms): 30 s on one shared H100.", "r²SCAN single point in our DFT code, 4 runs (238 atoms): 51 to 89 s each on 16 vCPUs (AMD EPYC, Intel Xeon).", "r²SCAN relaxation of a reaction's end in our DFT code, 2 runs (238 atoms): 135 to 201 s each on 16 vCPUs (AMD EPYC, Intel Xeon 6975P-C).", "r²SCAN elastic band in our DFT code (238 atoms): 1,724 s on 16 vCPUs (AMD EPYC).", "HSE06 relaxation in our DFT code (237 atoms): 712 s on 16 vCPUs (AMD EPYC).", "HSE06 single point with a search for lower states in our DFT code, 4 runs (237 to 238 atoms): 1,194 to 1,664 s each on 32 vCPUs (AMD EPYC).", "HSE06 relaxation of a reaction's end in our DFT code, 2 runs (238 atoms): 762 to 1,045 s each on 16 vCPUs (AMD EPYC 9755, Intel Xeon).", "HSE06 elastic band in our DFT code (238 atoms): 5,461 s on 32 vCPUs (AMD EPYC).", "HISS single point with a search for lower states in our DFT code, 4 runs (237 to 238 atoms): 1,266 to 3,310 s each on 32 vCPUs (AMD EPYC, Intel Xeon).", "r²SCAN displacements of hydrogen in our DFT code, 3 runs (238 atoms): 385 to 1,098 s each on 16 vCPUs (AMD EPYC, Intel Xeon)."]}